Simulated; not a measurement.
{"formula": "Y8Pt3PTe4", "space_group": "R-3m", "property": "relaxed structure and formation energy", "method": {"name": "r²SCAN+rVV10", "program": "dft"}, "notes": ["A learned potential took the relaxation's first steps, and DFT finished it. No distortion of lower symmetry was looked for, except any that an order of spins or orbitals brings, so the crystal may be unstable against one.", "The values with spin–orbit coupling rest on a further run, with no atom moved. All the others leave it out.", "The hull is built from a list of measured and predicted phases of these elements, in the same method. Most of those were relaxed by a learned potential and then loosely by DFT, which in a few left the potential's cell as it was.", "In our tests the cohesive energies of 22 transition metals missed by 0.4 eV per atom on average, and a compound carries its elements' errors in proportion.", "The states at the Fermi level are averaged over about 0.1 eV.", "A label such as Y1 counts that element's sites, in the structure's order.", "Our list of phases has no other structure of this formula, so none was compared."], "structure": {"cell": {"a": 8.296, "c": 21.421}, "sites": [["Y", "6c", 0, 0, 0.2368], ["Y", "18h", 0.1672, 0.8328, 0.5712], ["Pt", "9d", 0.5, 0, 0.5], ["P", "3b", 0, 0, 0.5], ["Te", "3a", 0, 0, 0], ["Te", "9e", 0.5, 0, 0]], "relaxed_in": "r²SCAN+rVV10", "before_relaxation": {"source": "a calculated one from the Alexandria database", "space_group": "R-3m", "cell": {"a": 8.356, "c": 21.567}, "sites": [["Y", "6c", 0, 0, 0.2369], ["Y", "18h", 0.1663, 0.8337, 0.5712], ["Pt", "9d", 0.5, 0, 0.5], ["P", "3b", 0, 0, 0.5], ["Te", "3a", 0, 0, 0], ["Te", "9e", 0.5, 0, 0]]}}, "values": {"formation_energy_eV_per_atom": -1.484, "energy_above_hull_meV_per_atom": 84, "cohesive_energy_eV_per_atom": 5.65, "band_gap_eV": 0.0, "states_at_fermi_level_per_eV_per_atom": 0.73, "unenhanced_sommerfeld_coefficient_mJ_per_K2_per_mol_of_atoms": 1.73, "density_g_per_cm3": 7.17, "volume_Å3_per_atom": 26.6, "magnetic_order": "none", "formation_energy_with_spin_orbit_eV_per_atom": -1.478, "band_gap_with_spin_orbit_eV": 0.0, "states_at_fermi_level_with_spin_orbit_per_eV_per_atom": 0.59, "dimensions_of_bonding": 3, "is_polar": false, "nearest_neighbours_Å": {"Y–Pt": 2.83, "Y–P": 2.85, "Y–Te": 3.14}, "neighbours": {"Y1": "3 Pt at 2.83 Å and 3 Te at 3.16 Å", "Y2": "2 Pt at 2.84 Å, 1 P at 2.85 Å and 3 Te (1 at 3.14 and 2 at 3.15 Å)", "Pt": "6 Y (2 at 2.83 and 4 at 2.84 Å) [octahedron, angles 86 to 94°]", "P": "6 Y at 2.85 Å [PY₆ octahedron, angles 86 to 94°]", "Te1": "6 Y at 3.14 Å [TeY₆ octahedron, angles 82 to 98°]", "Te2": "6 Y (4 at 3.15 and 2 at 3.16 Å) [TeY₆ octahedron, angles 82 to 98°]"}, "shortest_distances_of_other_pairs_Å": {"Y–Y": 3.86}, "lowest_mixture_of_other_formulas": [{"formula": "Y6PtTe5", "space_group": "C2/m", "share_of_atoms": 0.45, "formation_energy_eV_per_atom": -1.583, "structure_is_from": "Alexandria"}, {"formula": "YPt", "space_group": "Pnma", "share_of_atoms": 0.3, "formation_energy_eV_per_atom": -1.322, "structure_is_from": "the Materials Project"}, {"formula": "Y2PTe", "space_group": "P6_3/mmc", "share_of_atoms": 0.25, "formation_energy_eV_per_atom": -1.838, "structure_is_by_analogy": true}], "energy_above_that_mixture_meV_per_atom": 84}, "notes_on_the_results": {"notes": ["Through its 3 Te, Y1 shares edges with 3 Y, and corners with 9 Y (Y–Te–Y 82 to 180°). Through its 1 P and 3 Te, Y2 shares edges with 5 Y, and corners with 10 Y (Y–P/Te–Y 82 to 180°). That count leaves out Pt.", "The formation energy is relative to hcp Y (ferromagnetic in r²SCAN+rVV10, unlike the real metal; the moments lower that metal by about 40 meV per Y atom), fcc Pt, black P (measured enthalpies usually start from red P or else from white P, which lies higher) and trigonal Te.", "No lower state came from starting with parallel or opposed spins. The first, coarse run had moments, which died in the relaxation."], "on_the_method": {"known_error": "On compounds with a large volume per atom in our tests, it missed measured formation enthalpies by 0.06 eV per atom and volumes by 1.7% on average. Its competing phases and elements may have used any of our builds. Put on one zero, their energies agreed within 0.13 meV per atom in nine of ten, but about one magnetic run in fifty ended in another state."}}, "run_times": {"relaxation_and_ground_state": ["The learned potential PET-MAD, first guess at the structure, which DFT may not use (16 atoms): 13 s on 4 vCPUs (AMD EPYC).", "r²SCAN+rVV10 single point, 3 runs (16 atoms): from 9 s (3×3×3 k-mesh, spin-polarised) to 29 s (108 k-points, light settings) on 4 vCPUs, summing to 62 s.", "r²SCAN+rVV10 single point, 9 runs: from 7 s to 49 s (both of those: 16 atoms, 108 k-points, spin-polarised, light settings) on 16 vCPUs (Intel Xeon), summing to 4.0 min.", "r²SCAN+rVV10 relaxation, 2 runs (16 atoms, 108 k-points, spin-polarised, 5 steps): 31 to 98 s each on 16 vCPUs.", "r²SCAN+rVV10 single point with band energies (16 atoms, 5×5×5 k-mesh, bands at 65 k-points): 26 s on 16 vCPUs (Intel Xeon).", "r²SCAN+rVV10 single point with density of states (16 atoms, 4×4×4 k-mesh, 8×8×8 k-mesh for the density of states): 18 s on 16 vCPUs (Intel Xeon).", "r²SCAN+rVV10+SOC single point with density of states (16 atoms, 4×4×4 k-mesh, 8×8×8 k-mesh for the density of states): 44 s on 16 vCPUs (Intel Xeon).", "Together these used 2.1 vCPU-hours."]}}